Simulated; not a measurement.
{"material": "amorphous Si₇₈La₁₆B₆ oxynitride with 44% N", "nominal_atomic_percent": {"B": 2.35, "La": 6.28, "N": 26.74, "O": 34.03, "Si": 30.6}, "how_its_cells_were_made": "The learned potential PET-MAD-S 1.6 cooled 6 melts of about 99 atoms (starting temperature 4000 to 4300 K) at 110 to 120 K/ps, with its pressure corrected to DFT's, to 45% of their starting temperature, and then to 300 K in a few ps. VASP, in r²SCAN+rVV10 without spin, then relaxed each glass's atoms and volume at 0 K. Springs kept the hot anions from pairing. So fast a quench leaves more disorder than a real glass has, and the composition may really crystallise or unmix.", "cell": "Number 4 of 6. One cell's values scatter about the glass's.", "atoms_in_the_cell": {"B": 2, "La": 6, "N": 26, "O": 33, "Si": 30}, "structure": {"method": "A learned potential's quench, last relaxed in r²SCAN+rVV10 by our DFT code.", "cubic_cell_side_angstrom": 10.753, "positions_angstrom": {"B": [[9.86, 8.92, 0.84], [8.09, 7.44, 0.43]], "La": [[6.23, 7.58, 3.99], [8.22, 0.09, 8.29], [9.22, 0.24, 4.44], [8.42, 3.58, 6.87], [4.48, 0.7, 9.33], [4.07, 3.04, 2.89]], "N": [[6.38, 6.82, 7.78], [0.73, 0.56, 3.71], [1.73, 2.94, 2.35], [4.73, 6.02, 9.96], [5.24, 8.74, 5.94], [3.3, 10.36, 7.52], [8.7, 3.9, 1.53], [10.33, 1.52, 9.4], [6.96, 7.58, 10.36], [5.1, 9.42, 2.8], [8.96, 6.32, 0.49], [9.61, 6.31, 3.13], [8.19, 6.69, 5.58], [9.96, 4.39, 9.36], [3.07, 10.13, 4.79], [6.22, 3.31, 5.63], [8.49, 0.91, 2.13], [0.39, 5.8, 7.06], [9.72, 10.13, 0.16], [2.8, 4.43, 6.29], [0.22, 8.07, 0.99], [7.12, 4.7, 9.84], [1.31, 3.15, 7.82], [6.96, 10.48, 10.69], [6.91, 5.27, 3.39], [1.14, 9.8, 9.38]], "O": [[1.4, 3.31, 10.48], [8.54, 8.78, 3.96], [5.27, 0.67, 5.83], [2.32, 5.41, 8.87], [2.35, 1.89, 5.42], [1.39, 8.3, 7.24], [4.1, 2.37, 7.34], [6.66, 2.6, 3.03], [2.53, 7.55, 10.26], [4.63, 6.95, 1.75], [8.73, 6.29, 8.17], [6.54, 1.85, 7.89], [3.16, 0.78, 2.53], [8.84, 1.48, 6.39], [0.11, 7.2, 9.34], [6.97, 2.37, 0.4], [3.75, 7.36, 7.87], [3.71, 4.99, 3.77], [2.25, 6.74, 5.25], [10.68, 7.86, 5.13], [5.92, 9.65, 8.6], [2.79, 9.0, 2.05], [4.72, 2.88, 10.0], [4.8, 6.22, 5.73], [8.52, 8.56, 1.28], [1.17, 0.68, 0.87], [4.67, 9.04, 0.03], [3.04, 4.87, 1.09], [0.86, 10.68, 6.45], [0.58, 5.32, 1.26], [8.64, 3.74, 4.28], [8.45, 8.82, 7.37], [5.49, 4.41, 1.2]], "Si": [[8.55, 4.95, 3.01], [1.7, 4.8, 7.5], [1.51, 1.27, 2.35], [5.04, 7.4, 6.89], [0.28, 0.3, 10.3], [9.26, 7.4, 4.49], [1.05, 8.21, 10.17], [1.6, 4.07, 1.14], [6.37, 6.24, 9.39], [7.8, 2.4, 1.8], [1.71, 0.4, 5.09], [3.4, 5.57, 5.21], [6.19, 9.12, 10.1], [0.99, 7.2, 6.15], [6.9, 3.79, 4.2], [5.58, 2.08, 6.59], [1.71, 9.83, 7.66], [4.44, 5.61, 0.84], [7.94, 7.3, 7.12], [10.34, 6.53, 1.56], [6.01, 3.57, 10.59], [4.26, 10.09, 6.09], [4.3, 8.56, 1.56], [2.64, 2.78, 6.72], [8.7, 4.7, 10.68], [0.36, 2.99, 9.28], [3.55, 10.02, 3.17], [3.34, 6.61, 9.21], [8.24, 10.53, 0.94], [10.24, 5.95, 8.55]]}}, "density": {"method": "The volume that VASP's r²SCAN+rVV10 gave after the learned potential's quench.", "known_error": "It was 4% from the measured density (root mean square) in 45 oxide glasses and dense films.", "g_per_cm3": 3.46}, "thermal_conductivity": {"method": "Calculated by the harmonic theory of Allen and Feldman, in r²SCAN+rVV10 without spin, by our plane-wave PAW DFT code. That relaxed the cell's atoms again at its volume, to 0.003 eV/Å, and found its force constants by perturbation theory, at 500 eV and Γ. They were interpolated to 4×4×4 wavevectors, with the long-ranged forces of the Born charges. A mode's diffusivity sums its couplings to the others by the heat flux, and we gave that sum's delta function a Gaussian's standard deviation of 1.6 meV, which is four spacings of the lower half of the modes. The modes have Bose–Einstein statistics, and the structure is frozen at every temperature. Anharmonicity, the long free paths of sound waves, any electrons' heat and a film's interfaces are left out.", "known_error": "It usually reads low, and it failed its check on films. For about 55 bulk oxide glasses at room temperature, it gave a median 0.8 of the measured value, and 0.65 to 1.1 for eight in ten. About a quarter of those were measured as diffusivities, which we multiplied by our own heat capacities. For 19 oxide and nitride films the median was 0.8 too, but that range was 0.5 to 1.6, and it predicted the changes between one laboratory's films no better than assuming none. In–Zn and In–Ga–Zn oxides read 0.45 to 0.75, and no oxide of Hf or Zr could be checked. Other temperatures are nearly unchecked, and the cold values can be much lower still, as Si₃N₄'s was at 100 K.", "cautions": ["Some of these results are doubtful; see the notes after them."], "at_300_k_w_per_m_k": 0.872, "along_x_y_and_z_at_300_k_w_per_m_k": [0.813, 0.992, 0.812], "by_temperature_w_per_m_k": {"100 K": 0.366, "150 K": 0.551, "200 K": 0.69, "250 K": 0.794, "300 K": 0.872, "400 K": 0.98, "500 K": 1.05, "600 K": 1.09}, "notes_on_the_results": {"cautions": ["In this cell, some interpolated modes away from Γ are imaginary, and are left out."]}}, "dielectric_response": {"method": "Perturbation theory in r²SCAN+rVV10 by our DFT code, on a shifted 2×2×2 mesh, with the ions' part from the harmonic modes at Γ. One soft mode can dominate that part in a cell.", "known_error": "These weren't themselves checked against measurements. In 356 oxide cells both constants were a median 2% above those of a method in VASP, whose static constant erred by about 25% against measured oxides. That one was 1.6 to 1.8 times too high for five of nine films with much La or Zr, and only 0.4 to 0.6 of the four highest measured constants, those of Nb₂O₅, SrTa₂O₆, LaLuO₃ and a bismuth borate.", "electronic_dielectric_constant": 3.36, "static_dielectric_constant": 10.0, "mean_born_charges_e": {"B": 1.81, "La": 3.97, "N": -2.28, "O": -1.98, "Si": 3.24}}, "run_times": ["r²SCAN+rVV10 relaxation, perturbation theory with a field and Allen–Feldman sums in our DFT code (97 atoms): 404 s on 16 vCPUs (AMD EPYC)."]}